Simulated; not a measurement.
{"formula": "Sr2Zn3Ga", "space_group": "Fmmm", "property": "Bader charges", "method": {"name": "r²SCAN, with Bader's analysis of the density", "program": "our DFT code", "known_error": "In our tests on over 100 crystals, our DFT code's and VASP's mean charges of an element differed by 0.01 e in the median, and by about 0.3 e at most, in perchlorates, where our DFT code's match a calculation with all the electrons."}, "notes": ["Sites are numbered by element in the order of the structure's list, and are given only where an element's atoms differ by 0.05 e or more.", "A Bader charge is not an oxidation state: in a salt it's usually smaller, and in an alloy it also counts how the atoms share the space.", "Our own script averages the atoms' charges, and gives any maximum of the density on a bond between two like atoms of a non-metal or metalloid to those atoms.", "Electrons between the atoms, as in an electride, count as an atom's unless the density has a maximum there."], "caution": "The crystal's structure or ground state is in some doubt; see the notes after the results.", "structure": {"cell": {"a": 8.615, "b": 8.977, "c": 15.55}, "sites": [["Sr", "8f", 0.25, 0.25, 0.25], ["Sr", "8g", 0.2408, 0, 0], ["Zn", "8i", 0, 0, 0.1684], ["Zn", "16m", 0, 0.2454, 0.4165], ["Ga", "8i", 0, 0, 0.3352]], "relaxed_in": "r²SCAN", "starting_structure": "a calculated one from the Alexandria database"}, "values": {"mean_charges_e": {"Sr": 1.36, "Zn": -0.6, "Ga": -0.91}, "charges_of_unlike_sites_e": {"Zn1": -0.57, "Zn2": -0.62}, "mean_basin_volumes_Å3": {"Sr": 20.6, "Zn": 26.3, "Ga": 30.3}}, "ground_state": {"method": "r²SCAN", "program": "our DFT code", "energy_above_hull_meV_per_atom": 5, "magnetic_order": "none"}, "notes_on_the_results": {"notes": ["The remaining notes are on the crystal's structure and ground state.", "Another structure of this formula, one built by analogy with a form of Ca₂Zn₃Ga, in space group Cm, lies 5 meV per atom below the crystal."]}, "run_times": {"this_property": ["Our DFT code, r²SCAN single point with Bader charges (12 atoms, 288 k-points): 19 s on 16 vCPUs (AMD EPYC)."]}}